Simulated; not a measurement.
{"case": "La in place of Ni at the interface of NiSi₀.₅Ge₀.₅(10-1) on Si₀.₅Ge₀.₅(111)", "method": "The results below are calculated by density functional theory, and not measured. Each follows the name of its functional. The learned potential PET-MAD relaxed 244 starting structures. From its lowest and undistorted sites, r²SCAN in our DFT code (PAW, 500 eV, Gaussian smearing of 0.1 eV) relaxed 22 to 0.02 eV/Å on a shifted 3×3 k-mesh, and gave the listed sites' values on 6×5. The slab has a dipole correction. Its two ends are held, at the distance that PET-MAD's relaxation or else the clean cell gave, unless r²SCAN's stress across it was over 0.3 GPa and so reset that. HSE06, also in our DFT code, ran on the whole cell at r²SCAN's structures. Its value is its difference from r²SCAN on 3×3, added to r²SCAN's. Taking that on 2×2 instead moves the energies and shifts that are given by up to 0.04 eV. For 2 of HSE06's sites our DFT code warned that a state with a gap or unpaired electrons might lie lower, which wasn't pursued. Band edges are the bulk crystal's in the same functional, placed in the cell by the potential at its atoms. For the lower density, only each region's lowest site, and any undistorted rival of a distorted one, were relaxed again by r²SCAN in a wider cell, with spin where they had it and values on 3×3. The meshes leave a change of under about 0.03 eV between the densities unresolved. A site has spin only where a moment is given. Nothing has spin–orbit coupling.", "check_against_measurements": "This method failed its check against measurements: r²SCAN missed 14 segregation and partition energies at silicides and germanides by 0.46 eV (root mean square), against 0.28 eV for guessing zero, though nearly all of those rest on one study each and about half weren't at equilibrium. Its shifts at the lowest site missed 22 measured changes in the effective barrier, mostly at unknown densities of dopant, by 0.26 eV, against 0.29 eV for guessing no change, and had the right sign for only 11 of the 15 that were 0.1 eV or more. No measurement tested the segregation energy from the semiconductor's interior, which site is lowest, the barriers themselves, or any value in HSE06 or at the lower density.", "numerical_checks": "In 24 cases at contacts, r²SCAN single points in VASP came within 0.08 eV of our DFT code's for one segregation energy each and any shift, and a finer k-mesh moved those by up to 0.04 eV. A longer search found no lower site for that energy but for a form of Se in Si that only a dense sheet can take. A slab thinner by a fifth moved four dopants' energies at one contact by up to 0.07 eV from the semiconductor's interior and 0.13 eV from the metal's.", "limits": "This is one ordered interface at 0 K, with one dopant atom in each cell. It has no steps, dislocations, vacancies, clusters or second phases, which can dominate a real sample, and nothing tests whether so much of the dopant would dissolve.", "interface": "Calculated figures here are r²SCAN's, unless another method is named. NiSi₀.₅Ge₀.₅ (MnP type, with a = 5.21, b = 3.38 and c = 5.72 Å before straining) is laid with its (10-1) face on Si₀.₅Ge₀.₅(111), and its [1 0 1] direction along the semiconductor's [0 −1 1]. The semiconductor has r²SCAN's own lattice, and the contact is strained to fit it, by +1.4% along that direction and +0.5% across it. That leaves it under a mean tension of 2.2 GPa, which a relaxed film lacks. That stress lowers a dopant's energy inside the contact by about 0.07 eV for each 5 Å³ that it adds, and does the opposite for one that shrinks the crystal. This orientation was picked because it fits a small cell, and needn't be the one in which a real film grows. The SiGe is an ordered stand-in for the random alloy, in which every atom has two Si and two Ge neighbours. The contact's Si and Ge are ordered too. The Si₀.₅Ge₀.₅ ends in a plane of 2 Ge and 2 Si. The next plane has 2 Si and 2 Ge, and the one over it 4 Ni and 2 Ge. At the interface, 2 Si and 1 Ge lie off the contact's own sites, and are counted with it. The bonds from the semiconductor to the contact, up to 1.2 times the sum of the covalent radii, are 2 Ge–Ge of 2.40 to 2.42 Å and 2 Si–Si of 2.38 to 2.44 Å. The slab has 30 Å of the semiconductor under 16 Å of the contact. The contact's far face is held on the strained crystal's sites, and is bare. Hydrogen closes every bond of the semiconductor's far face. The learned potential PET-MAD searched over where each crystal ends and how the two lie, with single atoms of Ni and Si added or removed, and r²SCAN relaxed 10 of its lowest structures. The lowest of those was taken. Short anneals with that potential then found no lower arrangement of the same atoms. The search may have missed a lower structure, and kept only abrupt ones, so any mixing or further reaction of the two crystals is left out. The structure wasn't compared with a measured one.", "definitions": "The segregation energy is that of the cell with La on the lowest site found at the interface, less that with it on the lowest found in one side's interior, both in place of Ni. It is negative where the dopant prefers the interface, which reaches from about 3.2 Å under the boundary to 3.6 Å over it. The boundary is the height at which Si₀.₅Ge₀.₅, below, meets NiSi₀.₅Ge₀.₅. The energies in sites count from that lowest site at the interface. Every cell is neutral and has one dopant, so in an interior too the dopants form a sheet. Its carriers can pass to the other side, 1 to 2 nm away, so that reference isn't a bulk crystal's at a set Fermi level. The shift is the doped cell's barrier for electrons less the clean cell's, from the electrostatic potential at the deep atoms of each side, so that it includes any band bending in the first 1 to 2 nm. The barrier for holes changes by as much the other way. A barrier lies between the Fermi level and a band edge of bulk Si₀.₅Ge₀.₅, and is negative where the Fermi level is in that band. La was also tried in place of Ge or Si or as an interstitial, with DFT only where the potential put that near the lowest. Sites that replace different atoms are compared at the chemical potentials that the crystals Si, Ge and Ni₂SiGe set.", "warnings": ["Some of these results are doubtful; see the notes after them."], "dopant_density_in_1e14_per_cm2": 1.88, "segregation_energy_eV": {"from the interior of NiSi₀.₅Ge₀.₅": {"r2SCAN": -3.36, "HSE06": -3.41}}, "electron_barrier_shift_eV": {"r2SCAN": 0.02, "HSE06": 0.01}, "lowest_site_at_the_interface": {"relaxed_in": "r2SCAN", "place": "the second atomic layer of NiSi₀.₅Ge₀.₅", "sort": "in place of Ni", "height_over_the_boundary_A": 1.6, "neighbours": "6 Si at 2.84 to 3.69 Å, 5 Ge at 3.16 to 3.59 Å and 5 Ni at 3.40 to 3.75 Å", "replaces_atom": 105, "moved_off_that_site_A": 1.1, "largest_move_of_another_atom_A": 1.2}, "barriers_eV": {"r2SCAN": {"clean": {"for electrons": 0.35, "for holes": 0.25}, "doped": {"for electrons": 0.37, "for holes": 0.23}}, "HSE06": {"clean": {"for electrons": 0.48, "for holes": 0.44}, "doped": {"for electrons": 0.49, "for holes": 0.43}}}, "at_a_lower_density_in_r2SCAN": {"dopant_density_in_1e14_per_cm2": 0.94, "segregation_energy_eV": {"from the interior of NiSi₀.₅Ge₀.₅": -4.23}, "electron_barrier_shift_eV": -0.01, "neighbours_at_the_interface": "6 Si at 2.90 to 3.56 Å, 6 Ge at 3.11 to 3.58 Å and 5 Ni at 3.39 to 3.70 Å"}, "over_all_sorts_of_site_in_r2SCAN": {"lowest_sort": {"at the interface": "in place of Ni", "inside NiSi₀.₅Ge₀.₅": "in place of Ge"}, "segregation_energy_eV": {"from the interior of NiSi₀.₅Ge₀.₅": -2.66}, "electron_barrier_shift_eV": 0.02}, "sites": [{"relaxed_in": "r2SCAN", "place": "the interface", "sort": "in place of Ni", "height_over_the_boundary_A": 1.3, "neighbours": "1 Ni at 3.02 Å, 5 Si at 3.06 to 3.54 Å and 7 Ge at 3.24 to 3.70 Å", "replaces_atom": 104, "moved_off_that_site_A": 1.6, "largest_move_of_another_atom_A": 2.0, "counts_as_the_interface": true, "energy_eV": {"r2SCAN": 0.37}, "electron_barrier_shift_eV": {"r2SCAN": -0.12}}, {"relaxed_in": "r2SCAN", "place": "the interface", "sort": "in place of Ni", "height_over_the_boundary_A": 1.4, "neighbours": "7 Ge at 2.98 to 3.70 Å, 3 Si at 3.03 to 3.12 Å and 3 Ni at 3.49 to 3.77 Å", "replaces_atom": 92, "moved_off_that_site_A": 1.5, "largest_move_of_another_atom_A": 2.0, "counts_as_the_interface": true, "energy_eV": {"r2SCAN": 0.71}, "electron_barrier_shift_eV": {"r2SCAN": 0.16}}, {"relaxed_in": "r2SCAN", "place": "the second atomic layer of NiSi₀.₅Ge₀.₅", "sort": "in place of Ni", "height_over_the_boundary_A": 1.4, "neighbours": "6 Si at 2.96 to 3.54 Å, 4 Ge at 3.02 to 3.50 Å and 2 Ni at 3.51 to 3.61 Å", "replaces_atom": 91, "moved_off_that_site_A": 1.1, "largest_move_of_another_atom_A": 1.4, "counts_as_the_interface": true, "energy_eV": {"r2SCAN": 0.57}, "electron_barrier_shift_eV": {"r2SCAN": -0.07}}, {"relaxed_in": "r2SCAN", "place": "the interface", "sort": "in place of Ge", "height_over_the_boundary_A": 1.5, "neighbours": "3 Ni at 2.80 to 2.97 Å, 5 Si at 3.22 to 3.67 Å and 7 Ge at 3.37 to 3.72 Å", "replaces_atom": 94, "moved_off_that_site_A": 1.3, "largest_move_of_another_atom_A": 1.3, "counts_as_the_interface": true, "energy_eV": {"r2SCAN": 0.03}, "electron_barrier_shift_eV": {"r2SCAN": 0.1}}, {"relaxed_in": "r2SCAN", "place": "the second atomic layer of NiSi₀.₅Ge₀.₅", "sort": "in place of Ni", "height_over_the_boundary_A": 1.6, "neighbours": "6 Si at 2.84 to 3.69 Å, 5 Ge at 3.16 to 3.59 Å and 5 Ni at 3.40 to 3.75 Å", "replaces_atom": 105, "moved_off_that_site_A": 1.1, "largest_move_of_another_atom_A": 1.2, "counts_as_the_interface": true, "energy_eV": {"r2SCAN": 0.0, "HSE06": 0.0}, "electron_barrier_shift_eV": {"r2SCAN": 0.02, "HSE06": 0.01}}, {"relaxed_in": "r2SCAN", "place": "the interior of NiSi₀.₅Ge₀.₅", "sort": "in place of Ni", "height_over_the_boundary_A": 7.7, "neighbours": "8 Ni at 2.84 to 3.55 Å, 4 Si at 2.90 to 3.17 Å and 5 Ge at 2.98 to 3.61 Å", "replaces_atom": 115, "moved_off_that_site_A": 1.3, "largest_move_of_another_atom_A": 1.8, "counts_as_the_interface": false, "energy_eV": {"r2SCAN": 3.36, "HSE06": 3.41}}, {"relaxed_in": "r2SCAN", "place": "the interior of NiSi₀.₅Ge₀.₅", "sort": "in place of Ge", "height_over_the_boundary_A": 10.1, "neighbours": "7 Ni at 2.70 to 3.39 Å, 5 Ge at 3.05 to 3.61 Å and 5 Si at 3.07 to 3.53 Å", "replaces_atom": 123, "largest_move_of_another_atom_A": 0.7, "counts_as_the_interface": false, "energy_eV": {"r2SCAN": 2.66}}], "change_in_an_electrons_potential_energy": {"about": "In r²SCAN, with the dopant on that lowest site: the median over the other atoms in slices of 4 Å, against the deep atoms of Si₀.₅Ge₀.₅.", "height_over_the_boundary_A": [-30, -26, -22, -18, -14, -10, -6, -2, 2, 6, 10, 14, 16], "eV": [0.0, 0.0, 0.0, 0.0, 0.0, 0.0, 0.0, 0.01, 0.35, 0.02, -0.01, -0.02, -0.02]}, "structures": {"about": "Cartesian positions in Å, both relaxed in r²SCAN. The doped one has the lowest site at the interface, and began from PET-MAD's relaxed structure. Atoms count from 1.", "cell": [[0.0, 6.7959, 0.0], [-7.8472, 0.0, 0.0], [0.0, 0.0, 61.7188]], "boundary_z": 38.8, "held_atoms": [1, 2, 3, 4, 13, 14, 15, 16, 25, 26, 27, 28, 126, 127, 128, 129, 130, 131, 132, 133, 145, 146, 147, 148, 149, 150, 151, 152], "clean": ["Si -3.906 2.321 8.062", "Ge -1.944 1.154 8.769", "Ge -1.944 5.625 8.037", "Si -3.906 4.532 8.863", "Si -3.904 4.570 11.219", "Ge -1.942 3.422 11.992", "Ge -1.942 1.106 11.210", "Si -3.903 6.789 12.037", "Si -3.902 0.033 14.403", "Ge -1.940 5.692 15.195", "Ge -1.940 3.374 14.430", "Si -3.901 2.250 15.237", "Si -7.829 2.321 8.062", "Ge -5.868 1.154 8.769", "Ge -5.868 5.625 8.037", "Si -7.829 4.532 8.863", "Si -7.827 4.570 11.219", "Ge -5.865 3.422 11.992", "Ge -5.865 1.106 11.210", "Si -7.827 6.789 12.037", "Si -7.825 0.033 14.403", "Ge -5.863 5.692 15.195", "Ge -5.864 3.374 14.430", "Si -7.825 2.250 15.237", "H -3.906 2.386 6.569", "H -1.944 5.560 6.500", "H -7.829 2.386 6.569", "H -5.867 5.560 6.500", "Si -3.900 2.293 17.605", "Ge -1.938 1.160 18.400", "Ge -1.938 5.640 17.634", "Si -3.900 4.512 18.438", "Si -3.898 4.554 20.808", "Ge -1.935 3.423 21.605", "Ge -1.936 1.108 20.837", "Si -3.897 6.775 21.639", "Si -3.896 0.022 24.008", "Ge -1.933 5.687 24.804", "Ge -1.933 3.370 24.044", "Si -3.894 2.240 24.847", "Si -3.891 2.283 27.218", "Ge -1.930 1.147 28.023", "Ge -1.931 5.635 27.240", "Si -3.897 4.510 28.033", "Si -3.898 4.558 30.398", "Ge -1.944 3.420 31.182", "Ge -1.926 1.091 30.467", "Si -3.894 6.763 31.275", "Si -3.888 0.005 33.658", "Ge -1.907 5.667 34.411", "Ge -1.955 3.369 33.606", "Si -3.898 2.238 34.457", "Si -7.823 2.293 17.605", "Ge -5.861 1.160 18.401", "Ge -5.861 5.640 17.634", "Si -7.823 4.512 18.437", "Si -7.821 4.554 20.807", "Ge -5.859 3.422 21.607", "Ge -5.859 1.108 20.838", "Si -7.821 6.775 21.637", "Si -7.820 0.023 24.006", "Ge -5.859 5.688 24.803", "Ge -5.857 3.370 24.046", "Si -7.819 2.240 24.847", "Si -7.817 2.281 27.219", "Ge -5.852 1.153 28.017", "Ge -5.859 5.638 27.238", "Si -7.817 4.505 28.041", "Si -7.816 4.548 30.409", "Ge -5.849 3.424 31.203", "Ge -5.847 1.101 30.457", "Si -7.800 6.758 31.264", "Si -7.788 0.004 33.639", "Ge -5.835 5.655 34.498", "Ge -5.850 3.370 33.639", "Si 0.010 2.257 34.374", "Si -3.887 2.290 36.835", "Ge -1.939 1.128 37.555", "Ge -1.864 5.598 36.844", "Si -3.779 4.477 37.743", "Si -3.250 4.398 40.062", "Ge -1.366 1.008 39.908", "Si -0.017 2.304 36.712", "Ge -5.905 1.178 37.484", "Ge -5.824 5.570 36.982", "Si -7.809 4.441 37.780", "Si -0.032 4.397 40.213", "Ge -6.777 1.083 39.715", "Ni -7.041 1.016 43.625", "Ni -2.861 2.677 43.672", "Ni -1.629 2.956 41.282", "Ni -5.666 0.993 41.605", "Si -1.393 1.013 42.777", "Ge -4.016 2.609 41.501", "Si -7.208 2.757 42.037", "Ge -4.613 1.006 43.746", "Ni -5.162 2.776 45.259", "Ni -1.363 1.008 45.104", "Si -4.884 1.009 46.758", "Ge -7.519 2.696 45.303", "Si -2.892 2.709 45.951", "Ni -6.908 4.399 43.721", "Ni -2.855 6.140 43.669", "Ni -1.629 5.855 41.274", "Ni -5.728 4.419 41.356", "Si -1.311 4.407 43.018", "Ge -4.003 6.200 41.497", "Si -7.222 6.054 42.050", "Ge -4.546 4.410 43.537", "Ni -5.162 6.037 45.263", "Ni -1.386 4.408 45.219", "Si -4.858 4.407 46.818", "Ge -7.516 6.117 45.295", "Si -2.891 6.105 45.949", "Ni -2.613 1.008 47.487", "Ni -6.414 2.699 47.554", "Ge -0.268 1.008 47.418", "Ni -6.165 1.009 51.337", "Ni -2.096 2.706 51.377", "Ni -0.865 2.705 49.052", "Ni -4.913 1.009 49.025", "Si -0.564 1.009 50.609", "Ge -3.216 2.701 49.153", "Si -6.453 2.704 49.809", "Ge -3.811 1.009 51.281", "Ni -1.909 1.009 55.179", "Ni -5.703 2.708 55.219", "Ni -4.457 2.708 52.899", "Ni -0.663 1.009 52.860", "Si -4.171 1.009 54.442", "Ge -6.812 2.708 52.979", "Si -2.195 2.708 53.636", "Ge -7.401 1.009 55.099", "Ni -2.597 4.407 47.527", "Ni -6.414 6.115 47.555", "Ge -0.247 4.408 47.432", "Ni -6.166 4.407 51.332", "Ni -2.096 6.108 51.377", "Ni -0.865 6.108 49.052", "Ni -4.912 4.407 49.046", "Si -0.570 4.407 50.609", "Ge -3.217 6.112 49.153", "Si -6.453 6.110 49.809", "Ge -3.807 4.407 51.290", "Ni -1.909 4.407 55.179", "Ni -5.703 6.106 55.219", "Ni -4.457 6.106 52.899", "Ni -0.663 4.407 52.860", "Si -4.171 4.407 54.442", "Ge -6.812 6.106 52.979", "Si -2.195 6.106 53.636", "Ge -7.401 4.407 55.099"], "doped": ["Si -3.906 2.321 7.804", "Ge -1.944 1.154 8.511", "Ge -1.944 5.625 7.779", "Si -3.906 4.532 8.605", "Si -3.938 4.573 10.959", "Ge -1.980 3.425 11.731", "Ge -1.979 1.109 10.950", "Si -3.944 6.792 11.776", "Si -3.970 0.038 14.141", "Ge -2.012 5.697 14.931", "Ge -2.010 3.379 14.168", "Si -3.976 2.255 14.974", "Si -7.829 2.321 7.804", "Ge -5.868 1.154 8.511", "Ge -5.868 5.625 7.779", "Si -7.829 4.532 8.605", "Si -7.862 4.573 10.959", "Ge -5.904 3.425 11.731", "Ge -5.902 1.109 10.950", "Si -7.868 6.792 11.776", "Si -7.893 0.038 14.141", "Ge -5.936 5.697 14.931", "Ge -5.933 3.379 14.168", "Si -7.899 2.255 14.974", "H -3.906 2.386 6.311", "H -1.944 5.560 6.242", "H -7.829 2.386 6.311", "H -5.867 5.560 6.242", "Si -4.002 2.300 17.341", "Ge -2.044 1.167 18.135", "Ge -2.042 5.648 17.369", "Si -4.008 4.520 18.171", "Si -4.034 4.564 20.539", "Ge -2.076 3.433 21.335", "Ge -2.074 1.117 20.571", "Si -4.039 6.784 21.371", "Si -4.065 0.033 23.739", "Ge -2.107 5.698 24.538", "Ge -2.106 3.383 23.772", "Si -4.071 2.253 24.571", "Si -4.097 2.298 26.939", "Ge -2.143 1.165 27.744", "Ge -2.137 5.648 26.975", "Si -4.106 4.520 27.766", "Si -4.133 4.565 30.132", "Ge -2.176 3.437 30.925", "Ge -2.177 1.114 30.184", "Si -4.149 6.777 30.982", "Si -4.181 0.018 33.357", "Ge -2.202 5.704 34.116", "Ge -2.206 3.385 33.356", "Si -4.147 2.233 34.181", "Si -7.925 2.300 17.341", "Ge -5.967 1.167 18.136", "Ge -5.966 5.648 17.368", "Si -7.931 4.520 18.170", "Si -7.957 4.564 20.539", "Ge -6.000 3.433 21.337", "Ge -5.997 1.117 20.572", "Si -7.964 6.784 21.371", "Si -7.990 0.033 23.738", "Ge -6.032 5.699 24.535", "Ge -6.031 3.382 23.774", "Si -7.997 2.252 24.573", "Si -8.024 2.297 26.943", "Ge -6.063 1.169 27.736", "Ge -6.063 5.650 26.970", "Si -8.025 4.517 27.773", "Si -8.049 4.561 30.141", "Ge -6.088 3.435 30.947", "Ge -6.094 1.121 30.173", "Si -8.056 6.782 30.967", "Si -8.084 0.035 33.331", "Ge -6.156 5.683 34.178", "Ge -6.114 3.374 33.390", "Si -0.251 2.261 34.144", "Si -4.147 2.296 36.553", "Ge -2.192 1.185 37.438", "Ge -2.244 5.699 36.550", "Si -4.227 4.538 37.273", "Si -3.554 4.396 39.522", "Ge -1.394 1.016 39.794", "Si -0.294 2.328 36.494", "Ge -6.160 1.259 37.313", "Ge -6.257 5.678 36.661", "Si -8.237 4.488 37.492", "Si -1.326 4.392 39.815", "Ge -6.786 0.981 39.641", "Ni -6.724 1.023 43.903", "Ni -2.759 2.743 43.694", "Ni -1.420 2.715 41.442", "Ni -5.539 0.993 41.532", "Si -1.229 1.010 42.993", "Ge -3.798 2.596 41.297", "Si -7.142 2.516 42.296", "Ge -4.393 1.007 43.648", "Ni -5.059 2.766 45.201", "Ni -1.296 1.003 45.240", "Si -4.815 1.004 46.726", "Ge -7.428 2.734 45.367", "Si -2.822 2.732 45.953", "Ni -6.818 4.389 43.692", "Ni -2.757 6.067 43.691", "Ni -1.438 6.090 41.437", "La -6.276 4.465 40.338", "Si -1.190 4.402 42.941", "Ge -3.807 6.181 41.325", "Si -7.165 6.284 42.353", "Ge -4.507 4.397 43.288", "Ni -5.058 6.038 45.197", "Ni -1.275 4.404 45.191", "Si -4.778 4.404 46.783", "Ge -7.423 6.075 45.355", "Si -2.822 6.077 45.950", "Ni -2.567 1.005 47.497", "Ni -6.325 2.706 47.561", "Ge -0.195 1.007 47.452", "Ni -6.128 1.008 51.338", "Ni -2.070 2.706 51.378", "Ni -0.820 2.703 49.069", "Ni -4.859 1.008 49.004", "Si -0.528 1.008 50.615", "Ge -3.174 2.704 49.151", "Si -6.402 2.704 49.815", "Ge -3.779 1.009 51.287", "Ni -1.909 1.009 55.179", "Ni -5.703 2.708 55.219", "Ni -4.457 2.708 52.899", "Ni -0.663 1.009 52.860", "Si -4.171 1.009 54.442", "Ge -6.812 2.708 52.979", "Si -2.195 2.708 53.637", "Ge -7.401 1.009 55.100", "Ni -2.528 4.406 47.533", "Ni -6.327 6.104 47.558", "Ge -0.180 4.405 47.463", "Ni -6.129 4.407 51.341", "Ni -2.070 6.106 51.378", "Ni -0.820 6.107 49.069", "Ni -4.870 4.406 49.033", "Si -0.529 4.405 50.615", "Ge -3.174 6.108 49.153", "Si -6.402 6.107 49.814", "Ge -3.776 4.406 51.290", "Ni -1.909 4.407 55.179", "Ni -5.703 6.106 55.219", "Ni -4.457 6.106 52.899", "Ni -0.663 4.407 52.860", "Si -4.171 4.407 54.442", "Ge -6.812 6.106 52.979", "Si -2.195 6.106 53.637", "Ge -7.401 4.407 55.100"]}, "notes_on_the_results": {"warnings": ["The cell is so narrow that on a main site, in r²SCAN, La presses one of its neighbours to 2.25 Å from one of its copy's, against 3.22 Å in the clean cell. So the results may be far from a lone dopant's.", "Inside NiSi₀.₅Ge₀.₅, r²SCAN puts La 0.69 eV lower in place of Ge, so the main value from there isn't counted from its lowest site.", "In r²SCAN the segregation energy from NiSi₀.₅Ge₀.₅ changes by −0.87 eV at the lower density, so the main value isn't a lone dopant's."]}, "run_times": ["r²SCAN relaxation in our DFT code, 44 runs (152 to 153 atoms): 295 to 1,269 s each on 16 vCPUs (AMD EPYC, Intel Xeon).", "search of the dopant's sites with the learned potential PET-MAD (152 atoms): 864 s on 16 vCPUs (AMD EPYC).", "r²SCAN single point in our DFT code, 17 runs (2 to 152 atoms): 5 to 740 s each on 16 vCPUs (AMD EPYC).", "HSE06 single point in our DFT code, 3 runs (152 atoms): 251 to 688 s each on 60 vCPUs (AMD EPYC, Intel Xeon).", "HSE06 single point in our DFT code, 3 runs (152 atoms): 220 to 231 s each on 32 vCPUs (AMD EPYC).", "r²SCAN relaxation in our DFT code, 4 runs (304 atoms): 370 to 777 s each on 32 vCPUs (AMD EPYC).", "r²SCAN single point in our DFT code, 3 runs (304 atoms): 423 to 623 s each on 32 vCPUs (AMD EPYC).", "r²SCAN band edges of a bulk crystal in our DFT code, 2 runs (4 atoms): 8 to 9 s each on 16 vCPUs (AMD EPYC).", "HSE06 band edges of a bulk crystal in our DFT code (4 atoms): 20 s on 16 vCPUs (AMD EPYC)."]}